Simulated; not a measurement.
{"formula": "La2RhIrGa4", "space_group": "Amm2", "property": "orbital make-up of the electronic states", "method": {"name": "r²SCAN, with Löwdin's projections of the states", "program": "our DFT code", "known_error": "In our tests on 61 crystals, our DFT code and VASP agreed within 0.05 eV on a centre and 1 point on a share nine times in ten, but another choice of orbitals often changes a share by 10 to 60% of itself, and typically moves a centre by 0.1 eV, or by 0.3 for an early metal's d and 0.7 for a metal's p."}, "notes": ["Our DFT code projects the states on free atoms' orbitals, made orthogonal by Löwdin's method, and our own script averages over energy, so counts and shares are approximate.", "A shell's centre is the mean energy of the middle 80% of its filled states, over all its element's atoms, and its marks are the means around their 10% and 90% points. Its count includes its share of the bonds, so a formally empty shell has one too.", "Energies are from the Fermi level, and states are counted down to −12 eV, or −17 for La 5d, Ga 4s and Ga 4p. A shell may have gaps between its marks, so its centre is a mean and needn't be a level. Weight in a distant band can pull a mark far out, and the centre too.", "Densities of states are of both spins, and are converged to about 5%, except beside narrow peaks and in dips. Those at the Fermi level are averaged over about 0.1 eV, so beside a steep edge they take in its tail.", "The rest of the states lies in shells that aren't named, such as most elements' outer s, or in no orbital, as between the atoms. Most metals' empty p shells aren't projected on, so their neighbours' counts and shares take in part of that weight.", "The d shell of La is wide enough to take in part of the neighbours' states, so its weight in the filled states and at the Fermi level can be too high.", "The f shell of La is empty in the free atom, so its count is mixed in from other states, and its weight in the filled states and at the Fermi level depends much on the projection.", "These states are calculated without spin–orbit coupling, which would split Ir 5d."], "structure": {"cell": {"a": 7.283, "b": 4.229, "c": 10.521}, "sites": [["La", "2a", 0, 0, 0], ["La", "2b", 0.5, 0, 0.1254], ["Rh", "2a", 0, 0, 0.271], ["Ir", "2b", 0.5, 0, 0.8496], ["Ga", "4c", 0.1944, 0, 0.7217], ["Ga", "4c", 0.3043, 0, 0.4016]], "relaxed_in": "r²SCAN", "starting_structure": "a calculated one from the Open Quantum Materials Database"}, "values": {"filled_shells": {"La 5d": {"electrons_per_atom": 2.1, "centre_eV": -2.83, "lower_mark_eV": -7.0, "upper_mark_eV": -0.4}, "La 4f": {"electrons_per_atom": 0.2, "centre_eV": -1.84, "lower_mark_eV": -4.4, "upper_mark_eV": -0.3}, "Rh 4d": {"electrons_per_atom": 8.3, "centre_eV": -2.71, "lower_mark_eV": -4.4, "upper_mark_eV": -1.3}, "Ir 5d": {"electrons_per_atom": 8.0, "centre_eV": -2.86, "lower_mark_eV": -4.8, "upper_mark_eV": -1.3}, "Ga 4s": {"electrons_per_atom": 1.1, "centre_eV": -6.68, "lower_mark_eV": -8.8, "upper_mark_eV": -2.4}, "Ga 4p": {"electrons_per_atom": 2.0, "centre_eV": -2.97, "lower_mark_eV": -6.9, "upper_mark_eV": -0.6}}, "states_at_the_fermi_level_per_eV_per_atom": 0.62, "mean_states_per_eV_per_atom_in_ranges_from_the_fermi_level": {"−1.5 to 0 eV": 0.54, "−0.3 to 0 eV": 0.45, "0 to 0.3 eV": 0.77, "0 to 1.5 eV": 0.51}, "shares_at_the_fermi_level_percent": {"Ga 4p": 34, "La 5d": 34, "Ir 5d": 8, "Rh 4d": 8, "Ga 4s": 5, "La 4f": 3, "the rest": 8}, "states_at_the_fermi_level_per_eV_per_atom_of_its_element": {"La 5d": 0.85, "La 4f": 0.081, "Rh 4d": 0.38, "Ir 5d": 0.41, "Ga 4s": 0.064, "Ga 4p": 0.43}}, "ground_state": {"method": "r²SCAN", "program": "our DFT code", "energy_above_hull_meV_per_atom": 52, "magnetic_order": "none"}, "notes_on_the_results": {"notes": ["Within 1.5 eV of the Fermi level the density of states, per eV and atom and averaged over about 0.1 eV, is highest (0.87) at the upper end of that range. Within 1.5 eV of the Fermi level it is lowest (0.23) at +0.70 eV."]}, "run_times": {"this_property": ["Our DFT code, r²SCAN single point with density of states (8 atoms, 405 k-points, 2,601-point k-mesh for the density of states): 54 s on 16 vCPUs (AMD EPYC)."]}}